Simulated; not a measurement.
{"material": "amorphous SrTiO₃", "defect": "C in place of O", "method": "These results are calculated by density functional theory, in the hybrid HSE06 unless a key names another functional. The film is modelled by 6 periodic cells, with no surface, which were chosen from 8 for a low energy and a wide gap. First the learned potential PET-MAD-S 1.6 quenched them from the melt at about 60 K/ps, with springs to keep hot anions from pairing. r²SCAN then aged each by keeping whichever of over 100 local disturbances lowered it, and r²SCAN+rVV10 relaxed it to zero stress. Plain r²SCAN then relaxed its atoms once more. Each site is a random O atom of a cell. The film only relaxes about the defect, and isn't melted or annealed with it, so an impurity that was there during growth may be bonded otherwise. Our plane-wave PAW DFT code relaxed each charge at fixed volume and spin, first in r²SCAN (500 eV) from distorted starts and from the neighbouring charges' structures, and then in HSE06 (450 eV) from the best of those, at Γ. Spin–orbit coupling and zero-point motion are left out. Charged cells have Kumagai and Oba's correction, and vertical levels that of Gake et al., both in our own code, with the film's dielectric constants from perturbation theory in r²SCAN, at Γ in one to three of its cells.", "known_error": "In our tests, mostly on vacancies, H and main-group guests in oxides and nitrides, a site's thermodynamic level in HSE06 moved by 0.05 eV in VASP at the same structures (root mean square), by 0.2 in a cell four times as large, and by 0.2 with 60% more starts, which moved a mean of six sites by 0.1. Most hardly moved, and a few by 1 eV or more. Those starts moved HSE06's vertical levels by 0.4 eV, and formation energies in both HSE06 and r²SCAN by 0.2, apart from two sites in Si₃N₄. Where we compared them, HSE06's gaps of such cells lay from about 1.5 eV under measured ones (SiO₂ and AlN) to about 1 over (Nb₂O₅), so whether a level near an edge is in a real film's gap isn't settled.", "check_against_measurements": "In HSE06, eleven vertical levels in amorphous oxides were 0.9 eV from measured absorption, photoemission and detrapping energies (root mean square), which misses our bar of 0.6, though an absorption also has the attraction that these leave out. The error in a change was 1.2 eV, against 2.1 for predicting none. HSE06's thermodynamic levels in two silicate glasses failed against redox potentials in melts: under 80% of pairs were in order, and changes were worse than predicting none. A melt compensates each charge and these cells don't, and the errors follow the defect's charge, by about 1 eV for each unit.", "definitions": "A level is the Fermi level at which two relaxed charges are equal in energy, whatever barrier lies between them. A vertical level keeps the atoms of its first charge, and has no attraction between electron and hole. Each method's edges are its own highest filled and lowest empty levels of the same cell with nothing added. They can be tail states, and they and the film's own traps can lie on the miscoordinated atoms that a fast quench leaves. U is the level at which a charge gains an electron less that at which it loses one. It is given only at sites where every carrier is on or beside the defect, so its mean needn't be the difference of the mean levels. A carrier counts as spread if under about half of it lies in a sphere of 15 atoms' volume. So small a cell can't hold a shallow, hydrogen-like state. A state with no unpaired electron is spin-restricted. Each method has its own state of each charge, which is the lowest that it found, except that one with a spread carrier has to be 0.7 eV lower to count, and one with a carrier trapped elsewhere 0.5 eV. Charges that weren't tried can be lower, as the film itself can trap further carriers. A bond is any contact within 0.45 Å of the covalent radii's sum that no third atom bridges at over 80°. Formation energies have the Fermi level at the method's own valence edge, and exchange atoms with graphite and O₂ molecules. They leave out what the glass itself gained, where undoing the defect shows a gain. An atom's spin or share is that in its Voronoi cell.", "charges_tried": ["+2", "+1", "0", "−1", "−2"], "site": "4 of 6", "place_angstrom": [3.98, 2.0, 6.27], "bonds_of_the_O_that_was_there_in_r2scan": "Ti at 1.76, Sr at 2.35, Sr at 2.61, Sr at 2.71, Sr at 2.96 Å", "the_host_cells_atoms_by_number_of_bonds_in_r2scan": {"O": {"2": 1, "3": 5, "4": 33, "5": 22, "6": 2}, "Sr": {"6": 5, "7": 6, "8": 7, "9": 2, "11": 1}, "Ti": {"5": 8, "6": 13}}, "structure_before_relaxing_made_from_the_r2scan_host": {"lattice_angstrom": [[11.623, 0.086, 0.203], [0.08, 11.155, -0.234], [0.199, -0.234, 11.164]], "positions_angstrom": {"O1": [11.11, 8.14, 3.81], "O2": [3.4, 0.65, 3.55], "O3": [3.21, 3.46, 8.65], "O4": [3.97, 2.57, 1.75], "O5": [3.68, 6.94, 3.27], "O6": [11.49, 10.85, 5.06], "O7": [1.55, 6.43, 5.13], "O8": [6.95, 2.61, 6.33], "O9": [7.47, 6.14, 0.04], "O10": [7.49, 2.05, 10.64], "O11": [10.13, 10.28, 2.56], "O12": [7.24, 10.14, 2.81], "O13": [3.81, 10.5, 0.5], "O14": [6.5, 9.75, 10.36], "O15": [1.1, 6.54, 2.18], "O16": [7.29, 4.49, 8.95], "O17": [10.37, 5.46, 4.07], "O18": [10.84, 2.61, 5.48], "O19": [9.62, 5.87, 9.47], "O20": [6.92, 5.01, 4.86], "O21": [10.44, 7.16, 7.26], "O22": [8.85, 0.82, 4.83], "O23": [1.67, 3.46, 6.58], "O24": [8.97, 4.5, 6.59], "O25": [1.11, 10.82, 2.01], "O26": [4.11, 9.79, 8.97], "O27": [4.5, 1.27, 10.24], "O28": [3.69, 7.41, 7.59], "O29": [6.47, 0.23, 7.85], "O30": [5.44, 8.29, 1.17], "O31": [1.37, 2.44, 2.83], "O32": [5.07, 9.1, 5.41], "O33": [5.28, 3.84, 10.75], "O34": [1.53, -1.08, 10.09], "O35": [9.07, 6.86, 1.97], "O36": [2.56, 4.17, 11.43], "O37": [2.23, 0.94, 8.79], "O38": [6.06, 7.23, 9.67], "O39": [6.73, 4.07, 1.74], "O40": [2.04, 1.56, 0.28], "O41": [11.88, 12.34, 7.32], "O42": [1.95, 9.81, 7.21], "O43": [1.0, 7.49, 8.68], "O44": [10.41, 7.88, -0.2], "O45": [7.34, 1.69, 2.69], "O46": [6.11, 0.27, 5.12], "O47": [1.86, 9.1, 3.93], "O48": [5.12, 4.59, 7.12], "O49": [0.36, 3.55, 9.21], "O50": [10.92, 9.75, 8.68], "O51": [8.57, 8.22, 9.12], "O52": [8.54, 11.24, 0.61], "O53": [9.89, 2.08, 2.1], "O54": [6.88, 7.75, 4.09], "O55": [3.34, 7.62, 10.31], "O56": [10.95, 5.43, 1.13], "O57": [10.36, 1.29, 10.52], "O58": [9.04, 1.12, 7.44], "O59": [7.16, 6.52, 7.28], "O60": [9.22, 3.81, 11.27], "O61": [7.91, 9.56, 5.97], "O62": [3.8, 4.24, 4.76], "Sr63": [2.61, 4.55, 2.73], "Sr64": [7.93, 8.8, 0.78], "Sr65": [4.36, 5.59, 9.25], "Sr66": [5.87, 0.79, 0.88], "Sr67": [6.24, 6.29, 2.4], "Sr68": [6.28, 8.84, 7.84], "Sr69": [0.44, 8.44, 6.09], "Sr70": [8.75, 7.08, 5.44], "Sr71": [4.78, 6.62, 5.5], "Sr72": [5.73, 2.47, 8.61], "Sr73": [0.3, 2.85, 11.68], "Sr74": [4.07, -0.26, 6.91], "Sr75": [9.58, 3.28, 8.81], "Sr76": [4.07, 9.48, 2.87], "Sr77": [11.09, 10.5, 0.31], "Sr78": [11.42, 5.0, 6.3], "Sr79": [5.34, 2.36, 4.06], "Sr80": [8.9, 3.42, 4.0], "Sr81": [13.21, 1.59, 5.3], "Sr82": [8.6, 10.82, 9.1], "Sr83": [1.09, 6.52, -0.32], "Ti84": [5.09, 8.64, 10.75], "Ti85": [7.66, 6.33, 9.13], "Ti86": [6.98, 4.16, 0.04], "Ti87": [10.41, 7.78, 8.99], "Ti88": [8.44, 0.3, 2.99], "Ti89": [7.17, 4.59, 6.58], "Ti90": [0.86, 10.81, 8.22], "Ti91": [10.32, 1.08, 6.12], "Ti92": [1.6, 2.68, 8.3], "Ti93": [11.67, 9.97, 3.46], "Ti94": [2.65, 8.35, 8.69], "Ti95": [6.72, 9.48, 4.64], "Ti96": [7.35, 0.8, 6.34], "Ti97": [3.55, 3.05, 0.04], "Ti98": [3.61, 3.7, 6.47], "Ti99": [8.92, 1.93, 0.59], "Ti100": [10.75, 6.55, 2.76], "Ti101": [1.93, 7.31, 3.64], "Ti102": [9.43, 5.97, 0.23], "Ti103": [2.33, 1.12, 2.14], "Ti104": [3.28, 11.07, 10.12], "C105": [3.98, 2.0, 6.27]}}, "gap_in_hse06_ev": 4.8, "gap_in_r2scan_ev": 3.43, "levels": [{"charges": "+2/+1", "above_valence_edge_in_hse06_ev": 3.15, "below_conduction_edge_in_hse06_ev": 1.65, "above_valence_edge_in_r2scan_ev": 2.25}, {"charges": "+1/0", "above_valence_edge_in_hse06_ev": 3.19, "below_conduction_edge_in_hse06_ev": 1.61, "above_valence_edge_in_r2scan_ev": 2.45}, {"charges": "0/−1", "above_valence_edge_in_hse06_ev": 3.86, "below_conduction_edge_in_hse06_ev": 0.94, "above_valence_edge_in_r2scan_ev": 2.9}, {"charges": "−1/−2", "above_valence_edge_in_hse06_ev": 3.12, "below_conduction_edge_in_hse06_ev": 1.68, "above_valence_edge_in_r2scan_ev": 2.5}, {"charges": "0/−2", "above_valence_edge_in_hse06_ev": 3.49, "below_conduction_edge_in_hse06_ev": 1.31, "above_valence_edge_in_r2scan_ev": 2.7}], "vertical_levels": [{"from_charge": "+1", "to_charge": "+2", "above_valence_edge_in_hse06_ev": 1.55, "below_conduction_edge_in_hse06_ev": 3.25}, {"from_charge": "+1", "to_charge": "0", "above_valence_edge_in_hse06_ev": 4.11, "below_conduction_edge_in_hse06_ev": 0.69}, {"from_charge": "0", "to_charge": "+1", "above_valence_edge_in_hse06_ev": 2.2, "below_conduction_edge_in_hse06_ev": 2.6}, {"from_charge": "−1", "to_charge": "0", "above_valence_edge_in_hse06_ev": 1.97, "below_conduction_edge_in_hse06_ev": 2.83}, {"from_charge": "−1", "to_charge": "−2", "above_valence_edge_in_hse06_ev": 4.61, "below_conduction_edge_in_hse06_ev": 0.19}, {"from_charge": "−2", "to_charge": "−1", "above_valence_edge_in_hse06_ev": 1.77, "below_conduction_edge_in_hse06_ev": 3.03}], "u_by_charge_in_hse06_ev": {"+1": 0.04, "0": 0.67, "−1": -0.75}, "states_in_hse06": [{"charge": "+2", "unpaired_electrons": 0, "carriers": "on or beside the defect", "lowest_of_the_charges_tried_at_fermi_levels": "below 3.15 eV", "formation_energy_in_r2scan_ev": 3.61, "correction_included_in_hse06_ev": 0.41, "bonds_of_the_added_C": "O at 1.39, O at 1.43, Ti at 2.00, Sr at 2.63 Å", "new_bonds_between_anions": ["O8–C105 at 1.43 Å", "O46–C105 at 1.39 Å"], "shortest_new_or_shortened_unbridged_contacts_between_the_films_cations": ["Sr74–Sr81 at 3.62 Å"], "other_minima": [{"uncorrected_energy_over_this_in_hse06_ev": 0.53, "unpaired_electrons": 2}], "unpaired_electrons_tried_in_either_method": [0, 2], "starts": {"HSE06": 2, "r²SCAN": 23}, "largest_force_ev_per_angstrom": 0.017, "relaxed_positions_of_atoms_that_moved_over_0.15_angstrom": {"O1": [10.96, 8.09, 3.89], "O2": [3.42, 0.79, 3.47], "O3": [3.29, 3.35, 8.96], "O4": [3.82, 2.59, 1.56], "O6": [11.3, 10.77, 5.02], "O8": [6.79, 2.58, 6.5], "O12": [7.2, 10.34, 2.86], "O20": [7.06, 4.99, 4.9], "O21": [10.48, 7.01, 7.31], "O23": [2.23, 2.94, 6.41], "O24": [8.98, 4.36, 6.64], "O25": [1.12, 10.85, 2.25], "O28": [3.88, 7.56, 7.53], "O32": [5.0, 9.38, 5.02], "O39": [6.53, 4.16, 1.77], "O40": [1.8, 1.38, 0.23], "O41": [11.74, 12.09, 7.25], "O43": [1.19, 7.41, 8.63], "O45": [7.53, 1.78, 2.44], "O46": [5.76, 0.96, 5.41], "O47": [1.74, 9.03, 4.02], "O49": [0.41, 3.55, 8.66], "O50": [10.93, 9.62, 8.59], "O53": [9.99, 1.87, 2.1], "O57": [10.28, 1.42, 10.51], "O60": [9.16, 3.82, 11.44], "O61": [7.74, 9.86, 5.85], "O62": [4.05, 4.27, 4.48], "Sr64": [8.05, 8.89, 0.83], "Sr70": [8.87, 6.99, 5.46], "Sr72": [5.84, 2.44, 8.77], "Sr76": [3.78, 9.58, 2.75], "Sr77": [11.3, 10.96, 0.46], "Sr78": [11.59, 4.84, 6.44], "Sr79": [5.45, 2.58, 3.45], "Sr81": [13.05, 1.36, 5.04], "Sr82": [8.73, 10.77, 9.16], "Sr83": [1.13, 6.72, -0.25], "Ti88": [8.58, 0.4, 2.98], "Ti92": [1.84, 2.62, 8.2], "Ti95": [6.68, 9.43, 4.42], "Ti96": [7.43, 0.58, 6.46], "Ti97": [3.51, 3.22, -0.19], "Ti98": [4.06, 3.55, 6.11], "Ti103": [2.39, 1.31, 2.04], "C105": [5.5, 2.16, 6.05]}}, {"charge": "+1", "unpaired_electrons": 1, "carriers": "on or beside the defect", "lowest_of_the_charges_tried_at_fermi_levels": "above 3.15 eV and below 3.19 eV", "formation_energy_in_r2scan_ev": 5.85, "correction_included_in_hse06_ev": 0.11, "bonds_of_the_added_C": "O at 1.31, Ti at 1.91, Sr at 2.58, Sr at 2.61, Sr at 3.01 Å", "new_bonds_between_anions": ["O46–C105 at 1.31 Å"], "shortest_new_or_shortened_unbridged_contacts_between_the_films_cations": ["Sr74–Sr81 at 3.64 Å"], "atoms_with_most_spin": [{"atom": "C105", "spin": 0.54}, {"atom": "Ti98", "spin": 0.15, "from_the_added_atom_angstrom": 1.9, "bonds": "O at 1.79, O at 1.83, C at 1.91, O at 1.98 Å"}, {"atom": "O46", "spin": 0.12, "from_the_added_atom_angstrom": 1.3, "bonds": "C at 1.31, Ti at 2.11, Sr at 2.56, Sr at 2.62 Å"}], "other_minima": [{"uncorrected_energy_over_this_in_hse06_ev": 0.29, "unpaired_electrons": 1}], "unpaired_electrons_tried_in_either_method": [1, 3], "starts": {"HSE06": 2, "r²SCAN": 26}, "largest_force_ev_per_angstrom": 0.015, "relaxed_positions_of_atoms_that_moved_over_0.15_angstrom": {"O2": [3.38, 0.73, 3.4], "O3": [3.2, 3.3, 8.95], "O4": [3.82, 2.58, 1.57], "O8": [7.24, 2.63, 6.73], "O10": [7.38, 2.12, 10.73], "O12": [7.2, 10.31, 2.91], "O19": [9.6, 5.93, 9.7], "O20": [7.05, 4.87, 4.92], "O23": [1.98, 3.26, 6.5], "O24": [9.07, 4.58, 6.67], "O28": [3.91, 7.52, 7.53], "O32": [5.02, 9.31, 5.02], "O37": [2.31, 0.82, 8.6], "O39": [6.4, 4.17, 1.77], "O40": [1.92, 1.55, 0.13], "O41": [11.91, 12.18, 7.22], "O42": [1.97, 9.66, 7.15], "O43": [1.23, 7.34, 8.61], "O44": [10.57, 8.3, -0.28], "O45": [7.47, 1.77, 2.49], "O46": [5.64, 1.0, 5.42], "O49": [0.33, 3.44, 8.89], "O50": [10.93, 9.72, 8.52], "O53": [9.93, 1.94, 2.12], "O54": [7.0, 7.67, 4.27], "O57": [10.21, 1.39, 10.53], "O58": [9.1, 0.98, 7.46], "O60": [9.1, 3.77, 11.5], "O61": [7.71, 9.89, 5.9], "O62": [3.95, 4.32, 4.56], "Sr70": [8.87, 6.93, 5.56], "Sr76": [3.86, 9.55, 2.75], "Sr77": [11.16, 10.72, 0.32], "Sr78": [11.61, 4.95, 6.53], "Sr79": [5.47, 2.71, 3.52], "Sr80": [9.07, 3.44, 4.08], "Sr81": [13.18, 1.52, 5.13], "Sr83": [1.07, 6.75, -0.26], "Ti86": [6.78, 4.18, 0.08], "Ti90": [0.91, 10.69, 8.14], "Ti92": [1.72, 2.59, 8.22], "Ti95": [6.73, 9.39, 4.49], "Ti96": [7.44, 0.82, 6.52], "Ti97": [3.39, 3.12, -0.17], "Ti98": [3.9, 3.54, 6.16], "Ti102": [9.29, 5.81, 0.35], "Ti103": [2.34, 1.26, 2.02], "C105": [4.77, 1.85, 5.89]}}, {"charge": "0", "unpaired_electrons": 0, "carriers": "on or beside the defect", "lowest_of_the_charges_tried_at_fermi_levels": "above 3.19 eV and below 3.49 eV", "formation_energy_in_r2scan_ev": 8.31, "bonds_of_the_added_C": "O at 1.39, Ti at 1.83, Sr at 2.52, Sr at 2.56, Sr at 2.90 Å", "new_bonds_between_anions": ["O46–C105 at 1.39 Å"], "shortest_new_or_shortened_unbridged_contacts_between_the_films_cations": ["Sr74–Sr81 at 3.59 Å"], "other_minima": [{"uncorrected_energy_over_this_in_hse06_ev": 0.39, "unpaired_electrons": 0}, {"uncorrected_energy_over_this_in_hse06_ev": 0.9, "unpaired_electrons": 2}], "unpaired_electrons_tried_in_either_method": [0, 2], "starts": {"HSE06": 3, "r²SCAN": 31}, "largest_force_ev_per_angstrom": 0.035, "relaxed_positions_of_atoms_that_moved_over_0.15_angstrom": {"O2": [3.4, 0.7, 3.35], "O3": [3.18, 3.31, 8.96], "O4": [3.81, 2.57, 1.56], "O8": [7.3, 2.65, 6.76], "O9": [7.33, 6.08, 0.14], "O10": [7.38, 2.11, 10.73], "O12": [7.21, 10.3, 2.91], "O19": [9.59, 5.95, 9.72], "O20": [7.07, 4.9, 4.94], "O23": [1.94, 3.29, 6.53], "O24": [9.07, 4.61, 6.71], "O28": [3.92, 7.52, 7.53], "O32": [5.01, 9.3, 5.01], "O36": [2.41, 4.21, 11.39], "O37": [2.31, 0.82, 8.61], "O39": [6.37, 4.13, 1.77], "O40": [1.9, 1.54, 0.12], "O41": [11.94, 12.19, 7.21], "O42": [1.98, 9.66, 7.14], "O43": [1.25, 7.33, 8.61], "O44": [10.6, 8.32, -0.28], "O45": [7.46, 1.76, 2.5], "O46": [5.7, 1.01, 5.5], "O49": [0.3, 3.43, 8.9], "O50": [10.94, 9.73, 8.53], "O53": [9.92, 1.94, 2.14], "O54": [7.0, 7.67, 4.26], "O57": [10.2, 1.39, 10.54], "O58": [9.13, 0.97, 7.46], "O60": [9.09, 3.77, 11.51], "O61": [7.71, 9.87, 5.9], "O62": [4.0, 4.32, 4.56], "Sr70": [8.86, 6.91, 5.57], "Sr76": [3.86, 9.53, 2.75], "Sr77": [11.16, 10.72, 0.31], "Sr78": [11.59, 4.95, 6.55], "Sr79": [5.38, 2.59, 3.58], "Sr80": [9.04, 3.42, 4.12], "Sr81": [13.25, 1.55, 5.16], "Sr83": [1.07, 6.74, -0.26], "Ti86": [6.76, 4.17, 0.09], "Ti90": [0.93, 10.69, 8.13], "Ti92": [1.69, 2.58, 8.21], "Ti95": [6.72, 9.39, 4.49], "Ti96": [7.4, 0.81, 6.5], "Ti97": [3.37, 3.12, -0.19], "Ti98": [3.91, 3.51, 6.18], "Ti99": [8.8, 1.93, 0.7], "Ti102": [9.27, 5.79, 0.37], "Ti103": [2.33, 1.24, 2.0], "C105": [4.73, 1.89, 5.95]}}, {"charge": "−1", "unpaired_electrons": 1, "carriers": "on or beside the defect", "formation_energy_in_r2scan_ev": 11.21, "correction_included_in_hse06_ev": 0.12, "bonds_of_the_added_C": "Ti at 1.86, Sr at 2.47, Sr at 2.68, Sr at 2.71, Sr at 2.80 Å", "atoms_with_most_spin": [{"atom": "C105", "spin": 0.73}], "other_minima": [{"uncorrected_energy_over_this_in_hse06_ev": 0.36, "unpaired_electrons": 1}], "unpaired_electrons_tried_in_either_method": [1], "starts": {"HSE06": 2, "r²SCAN": 21}, "largest_force_ev_per_angstrom": 0.036, "relaxed_positions_of_atoms_that_moved_over_0.15_angstrom": {"O3": [3.12, 3.59, 8.63], "O12": [7.15, 10.37, 2.75], "O20": [6.85, 5.2, 4.88], "O28": [3.76, 7.58, 7.57], "O32": [5.2, 8.89, 5.12], "O35": [9.2, 6.85, 1.87], "O37": [2.04, 1.04, 9.01], "O39": [6.82, 4.19, 1.71], "O45": [7.29, 1.81, 2.81], "O54": [7.31, 7.93, 3.66], "Sr64": [7.89, 8.79, 1.1], "Sr67": [6.11, 6.26, 2.53], "Sr71": [4.51, 6.54, 5.55], "Sr74": [4.16, -0.53, 6.79], "Sr79": [5.21, 2.24, 4.16], "Ti88": [8.42, 0.46, 2.95], "Ti95": [6.83, 9.46, 4.5], "C105": [3.86, 1.9, 6.48]}}, {"charge": "−2", "unpaired_electrons": 0, "lowest_of_the_charges_tried_at_fermi_levels": "above 3.49 eV", "formation_energy_in_r2scan_ev": 13.71, "correction_included_in_hse06_ev": 0.35, "bonds_of_the_added_C": "Ti at 1.88, Ti at 2.03, Sr at 2.56, Sr at 2.57, Sr at 3.14 Å", "unpaired_electrons_tried_in_either_method": [0, 2], "starts": {"HSE06": 1, "r²SCAN": 13}, "largest_force_ev_per_angstrom": 0.019, "relaxed_positions_of_atoms_that_moved_over_0.15_angstrom": {"O1": [10.97, 8.11, 3.75], "O3": [3.36, 3.21, 9.31], "O5": [3.53, 7.05, 3.41], "O6": [11.21, 10.84, 4.69], "O7": [1.35, 6.67, 5.33], "O11": [10.0, 10.18, 2.3], "O18": [10.85, 2.48, 5.73], "O21": [10.42, 7.46, 7.32], "O23": [2.42, 4.62, 7.34], "O28": [3.93, 7.49, 7.58], "O32": [5.06, 9.14, 5.23], "O34": [1.61, -1.26, 10.13], "O37": [2.07, 0.87, 8.8], "O39": [6.98, 4.07, 1.69], "O41": [11.68, 11.47, 7.04], "O42": [2.01, 9.59, 7.28], "O43": [1.25, 7.22, 8.71], "O45": [7.17, 1.67, 2.76], "O47": [1.71, 9.17, 3.9], "O49": [0.41, 3.34, 8.61], "O50": [10.87, 9.73, 9.0], "O52": [8.44, 11.38, 0.56], "O53": [9.72, 2.01, 2.15], "O54": [7.01, 7.78, 4.17], "O60": [9.32, 3.81, 11.14], "O61": [7.85, 9.73, 5.99], "O62": [4.03, 4.4, 4.49], "Sr64": [8.04, 8.88, 0.9], "Sr65": [4.22, 5.53, 9.13], "Sr67": [6.49, 6.23, 2.46], "Sr69": [0.2, 8.82, 5.97], "Sr70": [8.86, 6.97, 5.49], "Sr71": [4.91, 6.72, 5.44], "Sr73": [0.41, 2.98, 11.14], "Sr75": [9.59, 3.23, 8.63], "Sr77": [11.12, 10.74, 0.24], "Sr78": [11.85, 5.49, 7.31], "Sr79": [5.14, 2.25, 4.01], "Sr80": [9.01, 3.41, 4.18], "Sr81": [13.03, 1.36, 5.18], "Sr83": [1.19, 6.83, -0.11], "Ti87": [10.26, 7.93, 9.08], "Ti88": [8.4, 0.46, 2.92], "Ti90": [0.96, 10.68, 8.27], "Ti91": [10.19, 0.94, 6.11], "Ti92": [2.13, 2.74, 8.11], "Ti93": [11.53, 9.92, 3.23], "Ti98": [3.69, 3.98, 6.23], "Ti101": [1.8, 7.36, 3.79], "C105": [3.24, 2.18, 6.51]}}]}